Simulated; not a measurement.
{"formula": "Hf2InB", "space_group": "R-3m", "property": "orbital make-up of the electronic states", "method": {"name": "r²SCAN, with Löwdin's projections of the states", "program": "our DFT code", "known_error": "In our tests on 61 crystals, our DFT code and VASP agreed within 0.05 eV on a centre and 1 point on a share nine times in ten, but another choice of orbitals often changes a share by 10 to 60% of itself, and typically moves a centre by 0.1 eV, or by 0.3 for an early metal's d and 0.7 for a metal's p."}, "notes": ["Our DFT code projects the states on free atoms' orbitals, made orthogonal by Löwdin's method, and our own script averages over energy, so counts and shares are approximate.", "A shell's centre is the mean energy of the middle 80% of its filled states, over all its element's atoms, and its marks are the means around their 10% and 90% points. Its count includes its share of the bonds, so a formally empty shell has one too.", "Energies are from the Fermi level, and states are counted down to −17 eV. A shell may have gaps between its marks, so its centre is a mean and needn't be a level. Weight in a distant band can pull a mark far out, and the centre too.", "Densities of states are of both spins, and are converged to about 5%, except beside narrow peaks and in dips. Those at the Fermi level are averaged over about 0.1 eV, so beside a steep edge they take in its tail.", "The rest of the states lies in shells that aren't named, such as most elements' outer s, or in no orbital, as between the atoms. Most metals' empty p shells aren't projected on, so their neighbours' counts and shares take in part of that weight.", "These states are calculated without spin–orbit coupling, which would split Hf 5d and In 5p."], "structure": {"cell": {"a": 3.403, "c": 22.599}, "sites": [["Hf", "6c", 0, 0, 0.2228], ["In", "3a", 0, 0, 0], ["B", "3b", 0, 0, 0.5]], "relaxed_in": "r²SCAN", "starting_structure": "a calculated one from the Alexandria database"}, "values": {"filled_shells": {"Hf 5d": {"electrons_per_atom": 2.9, "centre_eV": -1.97, "lower_mark_eV": -5.8, "upper_mark_eV": -0.5}, "In 5s": {"electrons_per_atom": 1.2, "centre_eV": -5.17, "lower_mark_eV": -7.7, "upper_mark_eV": -2.1}, "In 5p": {"electrons_per_atom": 2.2, "centre_eV": -2.27, "lower_mark_eV": -6.4, "upper_mark_eV": -0.4}, "B 2p": {"electrons_per_atom": 2.6, "centre_eV": -1.9, "lower_mark_eV": -4.0, "upper_mark_eV": -0.7}}, "states_at_the_fermi_level_per_eV_per_atom": 0.43, "mean_states_per_eV_per_atom_in_ranges_from_the_fermi_level": {"−1.5 to 0 eV": 0.91, "−0.3 to 0 eV": 0.48, "0 to 0.3 eV": 0.4, "0 to 1.5 eV": 0.34}, "shares_at_the_fermi_level_percent": {"Hf 5d": 63, "In 5p": 23, "B 2p": 9, "In 5s": 2, "the rest": 4}, "states_at_the_fermi_level_per_eV_per_atom_of_its_element": {"Hf 5d": 0.54, "In 5s": 0.034, "In 5p": 0.39, "B 2p": 0.15}}, "ground_state": {"method": "r²SCAN", "program": "our DFT code", "energy_above_hull_meV_per_atom": 63, "magnetic_order": "none"}, "notes_on_the_results": {"notes": ["Within 1.5 eV of the Fermi level the density of states, per eV and atom and averaged over about 0.1 eV, is highest (1.63) at −0.85 eV. It stays above half of that from −1.53 to −0.63 eV, which reaches beyond those 1.5 eV. Within 1.5 eV of the Fermi level it is lowest (0.23) at +0.95 eV."]}, "run_times": {"this_property": ["Our DFT code, r²SCAN single point with density of states (4 atoms, 12×12×12 k-mesh, 22×22×22 k-mesh for the density of states): 15 s on 16 vCPUs (AMD EPYC)."]}}